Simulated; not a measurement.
{"formula": "NbVW", "space_group": "Cmme", "property": "Bader charges", "method": {"name": "r²SCAN, with Bader's analysis of the density", "program": "our DFT code", "known_error": "In our tests on over 100 crystals, our DFT code's and VASP's mean charges of an element differed by 0.01 e in the median, and by about 0.3 e at most, in perchlorates, where our DFT code's match a calculation with all the electrons."}, "notes": ["A Bader charge is not an oxidation state: in a salt it's usually smaller, and in an alloy it also counts how the atoms share the space.", "Our own script averages the atoms' charges, and gives any maximum of the density on a bond between two like atoms of a non-metal or metalloid to those atoms.", "Electrons between the atoms, as in an electride, count as an atom's unless the density has a maximum there.", "The values leave out spin–orbit coupling."], "caution": "The crystal's structure or ground state is in some doubt; see the notes after the results.", "structure": {"cell": {"a": 3.163, "b": 4.483, "c": 13.262}, "sites": [["Nb", "4g", 0, 0.25, 0.0937], ["V", "4g", 0, 0.25, 0.4264], ["W", "4g", 0, 0.25, 0.7307]], "relaxed_in": "r²SCAN", "starting_structure": "a calculated one from the Alexandria database"}, "values": {"mean_charges_e": {"Nb": 0.22, "V": 0.33, "W": -0.55}, "mean_basin_volumes_Å3": {"Nb": 16.3, "V": 12.4, "W": 18.3}}, "ground_state": {"method": "r²SCAN", "program": "our DFT code", "energy_above_hull_meV_per_atom": 62, "magnetic_order": "none"}, "notes_on_the_results": {"notes": ["The remaining notes are on the crystal's structure and ground state.", "Another structure of this formula, one built by analogy with a form of NbVCr, in space group Imma, lies 49 meV per atom below the crystal."]}, "run_times": {"this_property": ["Our DFT code, r²SCAN single point with Bader charges (6 atoms, 972 k-points): 56 s on 4 vCPUs (Intel Xeon)."]}}